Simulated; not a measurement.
{"material": "Re on ZnS(110)", "family": "semiconductors under one contact", "design": {"semiconductor": "ZnS", "face": "(110)", "contact": "Re"}, "name": "Re on ZnS(110)", "semiconductor": "ZnS", "semiconductor_face": "(110)", "contact": "Re", "contact_structure": "hcp", "contact_space_group": "P6_3/mmc", "spin": "none, so any magnetic order is left out", "terminating_element": null, "segregated_element": null, "method": "Periodic cells of alternating semiconductor and contact, each with two interfaces and its own orientation of the contact, which takes the strain. The learned potential PET-MAD chose each cell's endings and arrangement. Our DFT code then relaxed all but the semiconductor's middle in r²SCAN (PAW, 480 eV). A barrier joins r²SCAN's Fermi level to the bulk's HSE06 band edges through the electrostatic potential in that middle, with spin–orbit coupling in the valence edge. It and the interface energy are means of the cell's two interfaces. The interface energy is against the bulk semiconductor and the strained contact, whose strain energy is the learned potential's, at the chemical potentials given, and against the pure element for any added atoms. A relaxation has settled once its forces are under 0.12 eV/Å and the next step promises under 0.03 eV, or once they are under 0.35 eV/Å and two steps have gained under 0.03 eV.", "check_against_measurements": {"summary": "The calculated electron barriers were compared with 84 published values, for cleanly laid metals and a few silicides on 16 semiconductors, and their difference between two semiconductors under one contact was 0.42 eV off (root mean square), or 0.38 eV without two partly finished cases. Diamond, SiC, GaN and ZnO were then set aside, as their barriers had been 0.6 to 1.2 eV off in separate checks of changing the contact, and on the other eleven it was 0.30 eV off, against 0.58 eV for predicting none, with barriers that were 0.16 eV too low on average, and nearly 0.4 eV on ZnS, ZnTe and CdTe. The difference between two contacts on one III–V crystal was worse than predicting none, and so was that between two nitrides or other such compounds on Si or Ge. On Ge, counting a later comparison, six of the seven contacts that were calculated under 0.35 eV measure 0.49 to 0.60. The ordered alloys, InAs, GaSb, AlSb, AlP, BP, BAs, BeTe, CdSe, the polar faces of CdS, compound contacts on any of these but Si and Ge, hole barriers, interface energies and the effect of changing the face are unchecked.", "properties": {"electron barrier": {"bar": "missed, with an error in a change of 0.42 eV, against a bar of 0.40 and 1.50 for predicting no change, once two partly finished cases are counted", "least_change_taken_as_resolved": "0.45 eV"}}, "failed": {"a barrier's change between two contacts on one III–V crystal": "an error in a change of 0.22 eV, against a bar of 0.40 and 0.17 for predicting no change", "a barrier's change between two nitrides or other such compounds on Si or Ge": "an error in a change of 0.36 eV, against a bar of 0.40 and 0.26 for predicting no change"}}, "notes": ["every interface is clean and at 0 K; the search lets the outer 3 to 4 Å of each crystal mix, which for a reactive metal can take up most or all of the contact, as that may be only 11 Å thick", "the search is short and can miss the lowest arrangement, and the barriers have no image lowering or band bending", "the k-mesh is shifted to leave out the zone's centre, so states at a band's very edge aren't sampled; a negative barrier means that the Fermi level lies in the band, and its size is rough", "VASP supplied the band edges' small steps from the k-mesh to the true extrema, and the spin–orbit shift"], "caution": "Some of these results are doubtful; see the notes after them.", "electron_barrier_eV": 1.29, "hole_barrier_eV": 2.07, "hse06_band_gap_eV": 3.36, "interface_energy_J_per_m2": 1.7, "values_are": "means over the cells", "cells_without_a_result": 0, "barrier_standard_error_eV": 0.11, "barrier_standard_error_is": "from these cells' scatter", "chemical_potentials_against_the_elements_eV": {"Zn": -0.98, "S": -0.98, "Re": 0.0}, "cells": [{"contact_face": "(10-11)", "contact_strains_percent": [1.6, -3.5], "area_angstrom2": 82.1, "formula": "Re84S55Zn49", "electron_barrier_eV": 1.09, "hole_barrier_eV": 2.27, "interface_energy_J_per_m2": 1.65, "rough_electron_barriers_at_the_semiconductors_upper_and_lower_faces_from_the_field_in_its_middle_eV": [0.92, 1.26], "k_mesh": [4, 2, 1], "largest_force_eV_per_angstrom": 0.107, "relaxation_settled": true, "thickest_mixed_layer_angstrom": 0.0, "contact_atoms": 84, "contact_atoms_over_3.6_angstrom_from_the_semiconductors": 55, "structure_from_the_learned_potential": {"lattice_angstrom": [[3.81, 5.388, 0.0], [-11.43, 5.388, 0.0], [-5.93, 0.921, 39.945]], "species": ["Re", "Re", "Re", "Re", "Re", "Re", "Re", "Re", "Re", "Re", "Re", "Re", "Re", "Re", "Re", "Re", "Re", "Re", "Re", "Re", "Re", "Re", "Re", "Re", "S", "S", "S", "S", "Zn", "S", "S", "Zn", "S", "S", "S", "S", "Zn", "Zn", "Zn", "Zn", "Zn", "Zn", "Zn", "Zn", "S", "S", "S", "S", "S", "S", "S", "S", "Zn", "Zn", "Zn", "Zn", "S", "S", "S", "S", "Zn", "Zn", "Zn", "Zn", "S", "S", "S", "S", "Zn", "Zn", "Zn", "Zn", "S", "S", "S", "S", "Zn", "Zn", "Zn", "Zn", "S", "S", "S", "S", "Zn", "Zn", "Zn", "Zn", "S", "S", "S", "S", "Zn", "Zn", "Zn", "Zn", "S", "S", "S", "S", "Zn", "Zn", "Zn", "Zn", "S", "S", "Zn", "Zn", "S", "S", "Zn", "Zn", "Zn", "Zn", "S", "Zn", "S", "Zn", "S", "S", "Zn", "Zn", "Zn", "S", "S", "S", "S", "S", "Re", "Re", "Re", "Re", "Re", "Re", "Re", "Re", "Re", "Re", "Re", "Re", "Re", "Re", "Re", "Re", "Re", "Re", "Re", "Re", "Re", "Re", "Re", "Re", "Re", "Re", "Re", "Re", "Re", "Re", "Re", "Re", "Re", "Re", "Re", "Re", "Re", "Re", "Re", "Re", "Re", "Re", "Re", "Re", "Re", "Re", "Re", "Re", "Re", "Re", "Re", "Re", "Re", "Re", "Re", "Re", "Re", "Re", "Re", "Re"], "cartesian_positions_angstrom": [[-8.135, 5.586, -15.923], [-3.066, 5.601, -15.896], [-2.468, 2.901, -15.878], [1.99, 5.593, -15.869], [-3.724, 8.291, -15.889], [-8.791, 8.279, -15.854], [-6.266, 7.533, -15.614], [0.058, 2.188, -15.575], [-6.894, 10.242, -15.548], [-1.176, 7.51, -15.566], [-5.613, 4.828, -15.506], [-0.524, 4.84, -15.483], [-9.536, 6.655, -13.902], [-4.499, 6.66, -13.848], [-3.816, 3.988, -13.74], [0.605, 6.651, -13.72], [-5.126, 9.354, -13.758], [1.288, 3.925, -13.575], [-6.44, 3.216, -13.557], [3.138, 5.829, -13.536], [-1.325, 3.169, -13.515], [-1.963, 5.963, -13.457], [-7.105, 5.876, -13.486], [-7.59, 8.504, -13.457], [0.365, 2.055, -12.18], [-4.673, 2.433, -12.166], [-0.326, 4.913, -12.071], [-3.7, 5.485, -11.917], [-5.808, 7.539, -11.734], [-7.549, 4.299, -11.729], [2.858, 4.376, -11.694], [-8.539, 7.106, -11.447], [-1.955, 1.541, -9.654], [-5.751, 6.784, -9.531], [-1.92, 6.872, -9.455], [-9.439, 6.524, -9.467], [3.614, 5.546, -9.473], [-7.49, 5.23, -9.403], [-3.748, 5.605, -9.335], [-0.014, 5.657, -9.417], [-1.906, 2.701, -7.685], [-9.523, 8.076, -7.655], [-1.85, 8.029, -7.526], [-5.749, 8.118, -7.601], [-7.647, 9.453, -7.688], [0.023, 4.048, -7.718], [-3.817, 4.07, -7.624], [-7.59, 3.963, -7.536], [-5.723, 6.741, -5.728], [-1.873, 6.692, -5.653], [-9.541, 6.741, -5.74], [-1.909, 1.371, -5.743], [-7.634, 5.406, -5.691], [-3.8, 5.393, -5.704], [-0.028, 0.004, -5.72], [0.037, 5.348, -5.746], [-7.62, 4.041, -3.81], [-3.81, 4.041, -3.81], [-7.62, 9.429, -3.81], [0.0, 4.041, -3.81], [-5.715, 8.082, -3.81], [-5.715, 2.694, -3.81], [-9.525, 8.082, -3.81], [-1.905, 2.694, -3.81], [-5.715, 6.735, -1.905], [-1.905, 6.735, -1.905], [-9.525, 6.735, -1.905], [-1.905, 1.347, -1.905], [-7.62, 5.388, -1.905], [-3.81, 5.388, -1.905], [0.0, 0.0, -1.905], [0.0, 5.388, -1.905], [-7.62, 4.041, 0.0], [-3.81, 4.041, 0.0], [-7.62, 9.429, 0.0], [0.0, 4.041, 0.0], [-5.715, 8.082, 0.0], [-5.715, 2.694, 0.0], [-9.525, 8.082, 0.0], [-1.905, 2.694, 0.0], [-5.715, 6.735, 1.905], [-1.905, 6.735, 1.905], [-9.525, 6.735, 1.905], [-1.905, 1.347, 1.905], [-7.62, 5.388, 1.905], [-3.81, 5.388, 1.905], [0.0, 0.0, 1.905], [0.0, 5.388, 1.905], [-7.62, 4.041, 3.81], [-3.81, 4.041, 3.81], [-7.62, 9.429, 3.81], [0.0, 4.041, 3.81], [-5.715, 8.082, 3.81], [-5.715, 2.694, 3.81], [1.905, 2.694, 3.81], [-1.905, 2.694, 3.81], [-5.674, 6.745, 5.734], [-1.926, 6.738, 5.738], [-9.526, 6.718, 5.716], [-1.928, 1.311, 5.656], [-7.593, 5.407, 5.707], [-3.806, 5.348, 5.742], [-0.012, -0.008, 5.707], [-0.024, 5.369, 5.721], [-7.601, 9.362, 7.589], [-0.075, 3.993, 7.623], [-5.626, 8.177, 7.559], [-9.579, 8.117, 7.565], [-3.816, 3.996, 7.703], [-7.558, 4.161, 7.72], [-1.919, 8.083, 7.627], [-1.92, 2.579, 7.587], [-7.624, 10.709, 9.45], [0.088, 5.348, 9.5], [-1.872, 1.177, 9.349], [-7.602, 5.725, 9.46], [-1.898, 6.592, 9.472], [-3.91, 5.382, 9.55], [-9.646, 6.82, 9.509], [-5.614, 6.945, 9.535], [-1.949, 7.404, 11.545], [-5.189, 7.695, 11.686], [1.323, 2.012, 11.696], [-1.68, 2.841, 11.762], [-7.557, 5.404, 11.794], [-7.414, 9.808, 11.797], [-4.383, 4.813, 12.082], [0.535, 5.031, 12.074], [2.319, 3.929, 13.401], [-2.131, 1.291, 13.458], [-7.816, 3.857, 13.477], [-3.425, 6.629, 13.503], [-2.718, 3.968, 13.529], [-8.47, 6.674, 13.552], [-5.999, 5.83, 13.634], [-0.228, 3.202, 13.632], [-11.046, 5.841, 13.736], [-6.613, 8.56, 13.749], [-5.3, 3.195, 13.773], [-0.925, 5.872, 13.805], [-3.528, 2.278, 15.484], [-9.25, 4.967, 15.488], [0.924, 4.977, 15.54], [1.523, 2.315, 15.521], [-4.827, 7.634, 15.526], [-4.174, 5.002, 15.572], [-6.717, 4.22, 15.814], [-0.995, 1.528, 15.823], [-7.987, 9.615, 15.838], [-1.619, 4.25, 15.857], [-7.364, 6.918, 15.864], [-2.265, 6.946, 15.899], [0.188, 3.342, 17.659], [-0.452, 6.044, 17.658], [-4.904, 3.349, 17.661], [-5.534, 6.036, 17.667], [-6.173, 8.738, 17.653], [-10.615, 6.034, 17.644], [-2.37, 2.594, 17.985], [-3.001, 5.29, 18.023], [-3.645, 7.986, 18.008], [-8.086, 5.286, 17.994], [-8.714, 7.982, 18.002], [2.078, 5.288, 17.995], [-1.189, 4.394, 19.784], [-1.824, 7.096, 19.796], [-6.276, 4.4, 19.792], [-6.906, 7.096, 19.79], [-7.539, 9.788, 19.786], [-0.552, 1.704, 19.778], [-3.742, 3.656, 20.125], [-4.38, 6.347, 20.134], [-5.011, 9.043, 20.133], [-9.449, 6.34, 20.125], [1.345, 3.65, 20.128], [0.708, 6.348, 20.125], [-2.566, 5.462, 21.924], [-3.196, 8.153, 21.915], [-7.63, 5.46, 21.934], [-8.268, 8.148, 21.91], [2.524, 5.456, 21.914], [-1.938, 2.76, 21.896], [-5.105, 4.712, 22.265], [-5.738, 7.397, 22.268], [-6.38, 10.104, 22.258], [0.607, 2.011, 22.248], [-0.038, 4.709, 22.231], [-0.664, 7.401, 22.265]]}, "structure_relaxed_in_r2scan": {"lattice_angstrom": [[3.81, 5.388, 0.0], [-11.43, 5.388, 0.0], [-5.888, 0.835, 39.93]], "species": ["Re", "Re", "Re", "Re", "Re", "Re", "Re", "Re", "Re", "Re", "Re", "Re", "Re", "Re", "Re", "Re", "Re", "Re", "Re", "Re", "Re", "Re", "Re", "Re", "S", "S", "S", "S", "Zn", "S", "S", "Zn", "S", "S", "S", "S", "Zn", "Zn", "Zn", "Zn", "Zn", "Zn", "Zn", "Zn", "S", "S", "S", "S", "S", "S", "S", "S", "Zn", "Zn", "Zn", "Zn", "S", "S", "S", "S", "Zn", "Zn", "Zn", "Zn", "S", "S", "S", "S", "Zn", "Zn", "Zn", "Zn", "S", "S", "S", "S", "Zn", "Zn", "Zn", "Zn", "S", "S", "S", "S", "Zn", "Zn", "Zn", "Zn", "S", "S", "S", "S", "Zn", "Zn", "Zn", "Zn", "S", "S", "S", "S", "Zn", "Zn", "Zn", "Zn", "S", "S", "Zn", "Zn", "S", "S", "Zn", "Zn", "Zn", "Zn", "S", "Zn", "S", "Zn", "S", "S", "Zn", "Zn", "Zn", "S", "S", "S", "S", "S", "Re", "Re", "Re", "Re", "Re", "Re", "Re", "Re", "Re", "Re", "Re", "Re", "Re", "Re", "Re", "Re", "Re", "Re", "Re", "Re", "Re", "Re", "Re", "Re", "Re", "Re", "Re", "Re", "Re", "Re", "Re", "Re", "Re", "Re", "Re", "Re", "Re", "Re", "Re", "Re", "Re", "Re", "Re", "Re", "Re", "Re", "Re", "Re", "Re", "Re", "Re", "Re", "Re", "Re", "Re", "Re", "Re", "Re", "Re", "Re"], "cartesian_positions_angstrom": [[-8.119, 5.61, -15.927], [-3.059, 5.635, -15.885], [-2.447, 2.938, -15.881], [2.017, 5.618, -15.88], [-3.742, 8.334, -15.871], [-8.756, 8.318, -15.84], [-6.258, 7.536, -15.677], [0.06, 2.195, -15.588], [-6.906, 10.26, -15.602], [-1.179, 7.548, -15.584], [-5.643, 4.84, -15.544], [-0.529, 4.872, -15.518], [-9.526, 6.692, -13.928], [-4.557, 6.636, -13.827], [-3.817, 3.956, -13.787], [0.628, 6.673, -13.78], [-5.138, 9.398, -13.795], [1.32, 3.962, -13.628], [-6.477, 3.216, -13.542], [3.131, 5.869, -13.529], [-1.324, 3.179, -13.505], [-1.957, 5.972, -13.485], [-7.147, 5.899, -13.467], [-7.534, 8.52, -13.486], [0.412, 2.076, -12.209], [-4.661, 2.428, -12.204], [-0.35, 4.914, -12.115], [-3.676, 5.457, -11.944], [-5.767, 7.579, -11.717], [-7.598, 4.285, -11.726], [2.886, 4.349, -11.685], [-8.574, 7.129, -11.47], [-1.958, 1.536, -9.642], [-5.76, 6.778, -9.524], [-1.931, 6.848, -9.433], [-9.448, 6.526, -9.452], [3.623, 5.546, -9.472], [-7.506, 5.231, -9.41], [-3.762, 5.56, -9.41], [-0.016, 5.673, -9.356], [-1.915, 2.703, -7.683], [-9.513, 8.067, -7.657], [-1.856, 8.028, -7.525], [-5.745, 8.11, -7.605], [-7.645, 9.448, -7.672], [0.025, 4.03, -7.694], [-3.824, 4.064, -7.633], [-7.593, 3.964, -7.532], [-5.722, 6.74, -5.718], [-1.877, 6.689, -5.646], [-9.538, 6.739, -5.726], [-1.909, 1.368, -5.734], [-7.632, 5.406, -5.698], [-3.803, 5.387, -5.723], [-0.024, 0.006, -5.726], [0.034, 5.35, -5.747], [-7.62, 4.041, -3.81], [-3.81, 4.041, -3.81], [-7.62, 9.429, -3.81], [0.0, 4.041, -3.81], [-5.715, 8.082, -3.81], [-5.715, 2.694, -3.81], [-9.525, 8.082, -3.81], [-1.905, 2.694, -3.81], [-5.715, 6.735, -1.905], [-1.905, 6.735, -1.905], [-9.525, 6.735, -1.905], [-1.905, 1.347, -1.905], [-7.62, 5.388, -1.905], [-3.81, 5.388, -1.905], [0.0, 0.0, -1.905], [0.0, 5.388, -1.905], [-7.62, 4.041, 0.0], [-3.81, 4.041, 0.0], [-7.62, 9.429, 0.0], [0.0, 4.041, 0.0], [-5.715, 8.082, 0.0], [-5.715, 2.694, 0.0], [-9.525, 8.082, 0.0], [-1.905, 2.694, 0.0], [-5.715, 6.735, 1.905], [-1.905, 6.735, 1.905], [-9.525, 6.735, 1.905], [-1.905, 1.347, 1.905], [-7.62, 5.388, 1.905], [-3.81, 5.388, 1.905], [0.0, 0.0, 1.905], [0.0, 5.388, 1.905], [-7.62, 4.041, 3.81], [-3.81, 4.041, 3.81], [-7.62, 9.429, 3.81], [0.0, 4.041, 3.81], [-5.715, 8.082, 3.81], [-5.715, 2.694, 3.81], [1.905, 2.694, 3.81], [-1.905, 2.694, 3.81], [-5.681, 6.744, 5.723], [-1.935, 6.747, 5.736], [-9.535, 6.722, 5.703], [-1.94, 1.318, 5.655], [-7.603, 5.413, 5.708], [-3.809, 5.348, 5.755], [-0.024, 0.002, 5.712], [-0.037, 5.376, 5.729], [-7.616, 9.371, 7.579], [-0.102, 3.998, 7.614], [-5.646, 8.177, 7.553], [-9.598, 8.136, 7.547], [-3.83, 4.011, 7.714], [-7.582, 4.158, 7.701], [-1.929, 8.092, 7.636], [-1.944, 2.586, 7.599], [-7.641, 10.711, 9.466], [0.031, 5.336, 9.528], [-1.917, 1.145, 9.322], [-7.645, 5.732, 9.434], [-1.921, 6.622, 9.479], [-3.92, 5.396, 9.583], [-9.673, 6.85, 9.476], [-5.65, 6.938, 9.516], [-1.937, 7.486, 11.543], [-5.244, 7.67, 11.678], [1.255, 2.099, 11.658], [-1.543, 2.859, 11.719], [-7.573, 5.36, 11.767], [-7.397, 9.853, 11.792], [-4.423, 4.761, 12.062], [0.563, 5.05, 12.106], [2.358, 3.948, 13.392], [-2.113, 1.316, 13.441], [-7.8, 3.781, 13.429], [-3.398, 6.6, 13.46], [-2.711, 3.942, 13.458], [-8.477, 6.718, 13.457], [-6.03, 5.822, 13.62], [-0.223, 3.21, 13.695], [-10.961, 5.852, 13.722], [-6.57, 8.604, 13.746], [-5.256, 3.174, 13.794], [-0.933, 5.899, 13.753], [-3.484, 2.296, 15.506], [-9.248, 4.978, 15.488], [0.934, 4.998, 15.522], [1.566, 2.324, 15.543], [-4.814, 7.659, 15.564], [-4.166, 5.003, 15.546], [-6.727, 4.229, 15.76], [-0.973, 1.524, 15.788], [-7.999, 9.596, 15.811], [-1.624, 4.22, 15.801], [-7.359, 6.907, 15.779], [-2.295, 6.925, 15.851], [0.209, 3.34, 17.656], [-0.422, 6.045, 17.635], [-4.88, 3.344, 17.647], [-5.512, 6.046, 17.657], [-6.148, 8.727, 17.66], [-10.568, 6.021, 17.638], [-2.355, 2.579, 17.952], [-3.002, 5.268, 17.968], [-3.622, 7.965, 17.969], [-8.064, 5.262, 17.955], [-8.706, 7.954, 17.96], [2.086, 5.273, 17.948], [-1.152, 4.395, 19.757], [-1.783, 7.081, 19.788], [-6.235, 4.387, 19.788], [-6.865, 7.078, 19.792], [-7.497, 9.776, 19.777], [-0.502, 1.692, 19.763], [-3.727, 3.612, 20.08], [-4.361, 6.304, 20.094], [-4.994, 9.001, 20.099], [-9.426, 6.289, 20.087], [1.365, 3.604, 20.077], [0.729, 6.302, 20.07], [-2.51, 5.426, 21.894], [-3.139, 8.122, 21.913], [-7.579, 5.429, 21.942], [-8.231, 8.115, 21.915], [2.568, 5.416, 21.895], [-1.888, 2.729, 21.865], [-5.082, 4.653, 22.224], [-5.704, 7.351, 22.228], [-6.358, 10.054, 22.214], [0.637, 1.949, 22.198], [-0.01, 4.658, 22.182], [-0.62, 7.35, 22.22]]}}, {"contact_face": "(0001)", "contact_strains_percent": [-0.3, -2.3], "area_angstrom2": 102.6, "formula": "Re112S67Zn59", "electron_barrier_eV": 1.48, "hole_barrier_eV": 1.88, "interface_energy_J_per_m2": 1.73, "k_mesh": [6, 2, 1], "largest_force_eV_per_angstrom": 0.021, "relaxation_settled": true, "thickest_mixed_layer_angstrom": 0.0, "contact_atoms": 112, "contact_atoms_over_3.6_angstrom_from_the_semiconductors": 83, "structure_from_the_learned_potential": {"lattice_angstrom": [[0.0, 5.388, 0.0], [-19.049, 0.0, 0.0], [7.554, -0.014, 40.482]], "species": ["Re", "Re", "Re", "Re", "Re", "Re", "Re", "Re", "Re", "Re", "Re", "Re", "Re", "Re", "Re", "Re", "Re", "Re", "Re", "Re", "Re", "Re", "Re", "Re", "Re", "Re", "Re", "Re", "Re", "Re", "Re", "Re", "S", "S", "S", "S", "S", "S", "Zn", "Zn", "S", "S", "S", "Zn", "Zn", "S", "S", "Zn", "Zn", "Zn", "Zn", "Zn", "Zn", "Zn", "Zn", "S", "S", "S", "S", "S", "S", "S", "S", "S", "S", "Zn", "Zn", "Zn", "Zn", "Zn", "S", "S", "S", "S", "S", "Zn", "Zn", "Zn", "Zn", "Zn", "S", "S", "S", "S", "S", "Zn", "Zn", "Zn", "Zn", "Zn", "S", "S", "S", "S", "S", "Zn", "Zn", "Zn", "Zn", "Zn", "S", "S", "S", "S", "S", "Zn", "Zn", "Zn", "Zn", "Zn", "S", "S", "S", "S", "S", "Zn", "Zn", "Zn", "Zn", "Zn", "S", "S", "S", "S", "S", "Zn", "Zn", "Zn", "Zn", "Zn", "S", "S", "S", "S", "S", "Zn", "Zn", "Zn", "Zn", "Zn", "Zn", "Zn", "Zn", "Zn", "S", "S", "Zn", "S", "S", "S", "Zn", "Zn", "S", "S", "S", "S", "S", "S", "Re", "Re", "Re", "Re", "Re", "Re", "Re", "Re", "Re", "Re", "Re", "Re", "Re", "Re", "Re", "Re", "Re", "Re", "Re", "Re", "Re", "Re", "Re", "Re", "Re", "Re", "Re", "Re", "Re", "Re", "Re", "Re", "Re", "Re", "Re", "Re", "Re", "Re", "Re", "Re", "Re", "Re", "Re", "Re", "Re", "Re", "Re", "Re", "Re", "Re", "Re", "Re", "Re", "Re", "Re", "Re", "Re", "Re", "Re", "Re", "Re", "Re", "Re", "Re", "Re", "Re", "Re", "Re", "Re", "Re", "Re", "Re", "Re", "Re", "Re", "Re", "Re", "Re", "Re", "Re"], "cartesian_positions_angstrom": [[-17.894, 1.071, -15.803], [-15.512, 2.378, -15.79], [-13.128, 0.985, -15.772], [-10.756, 2.356, -15.774], [-3.602, 1.071, -15.774], [-5.968, 2.364, -15.774], [-8.351, 0.989, -15.727], [-8.352, 3.721, -15.723], [-1.216, 2.44, -15.718], [-15.5, 5.063, -15.721], [-5.984, 5.07, -15.712], [-17.902, 3.756, -15.691], [-10.727, 5.028, -15.706], [-3.592, 3.756, -15.706], [-1.237, 5.092, -15.69], [-13.12, 3.707, -15.669], [-9.168, 2.341, -13.708], [-2.039, 1.118, -13.667], [-13.963, 2.274, -13.622], [-11.563, 0.986, -13.611], [-4.413, 5.186, -13.598], [-18.723, 5.152, -13.596], [-16.335, 3.655, -13.59], [-6.798, 3.682, -13.587], [-16.333, 1.034, -13.569], [-6.806, 0.99, -13.502], [-4.373, 2.42, -13.515], [-18.747, 2.433, -13.494], [-13.954, 5.074, -13.422], [-11.517, 3.582, -13.416], [-9.098, 5.06, -13.387], [-2.0, 3.801, -13.321], [-13.2, 3.472, -11.799], [-15.677, 5.038, -11.783], [-10.782, 5.132, -11.783], [-7.45, 4.938, -11.688], [-3.746, 3.948, -11.689], [-0.291, 3.942, -11.642], [-5.926, 2.264, -11.409], [-17.248, 2.144, -11.398], [-1.926, 1.348, -9.803], [-9.46, 1.61, -9.586], [-13.318, 1.368, -9.548], [-3.727, 5.39, -9.536], [-0.155, 5.367, -9.48], [-5.661, 1.341, -9.397], [-17.233, 1.279, -9.353], [-15.175, 5.52, -9.349], [-11.324, 0.312, -9.314], [-7.717, 0.223, -9.303], [-1.928, 2.542, -7.792], [-13.304, 2.67, -7.675], [-9.513, 2.738, -7.609], [-5.684, 2.764, -7.549], [-17.187, 2.735, -7.53], [-3.758, 4.025, -7.67], [-11.415, 4.082, -7.647], [-0.072, 3.99, -7.641], [-15.253, 4.002, -7.628], [-7.594, 4.083, -7.6], [-13.335, 1.364, -5.719], [-9.525, 1.364, -5.713], [-5.692, 1.348, -5.707], [-1.91, 1.354, -5.759], [-17.158, 1.316, -5.697], [-11.434, 0.002, -5.716], [-7.622, 0.03, -5.686], [-3.784, -0.02, -5.731], [-0.034, -0.021, -5.726], [-15.219, -0.006, -5.718], [-11.43, 4.041, -3.81], [-7.62, 4.041, -3.81], [-3.81, 4.041, -3.81], [0.0, 4.041, -3.81], [-15.24, 4.041, -3.81], [-9.525, 2.694, -3.81], [-5.715, 2.694, -3.81], [-1.905, 2.694, -3.81], [-17.144, 2.694, -3.81], [-13.335, 2.694, -3.81], [-9.525, 1.347, -1.905], [-5.715, 1.347, -1.905], [-1.905, 1.347, -1.905], [-17.144, 1.347, -1.905], [-13.335, 1.347, -1.905], [-7.62, 0.0, -1.905], [-3.81, 0.0, -1.905], [0.0, 0.0, -1.905], [-15.24, 0.0, -1.905], [-11.43, 0.0, -1.905], [-7.62, 4.041, 0.0], [-3.81, 4.041, 0.0], [0.0, 4.041, 0.0], [-15.24, 4.041, 0.0], [-11.43, 4.041, 0.0], [-5.715, 2.694, 0.0], [-1.905, 2.694, 0.0], [-17.144, 2.694, 0.0], [-13.335, 2.694, 0.0], [-9.525, 2.694, 0.0], [-5.715, 1.347, 1.905], [-1.905, 1.347, 1.905], [-17.144, 1.347, 1.905], [-13.335, 1.347, 1.905], [-9.525, 1.347, 1.905], [-3.81, 0.0, 1.905], [0.0, 0.0, 1.905], [-15.24, 0.0, 1.905], [-11.43, 0.0, 1.905], [-7.62, 0.0, 1.905], [-3.81, 4.041, 3.81], [0.0, 4.041, 3.81], [-15.24, 4.041, 3.81], [-11.43, 4.041, 3.81], [-7.62, 4.041, 3.81], [-1.905, 2.694, 3.81], [-17.144, 2.694, 3.81], [-13.335, 2.694, 3.81], [-9.525, 2.694, 3.81], [-5.715, 2.694, 3.81], [-1.898, 1.357, 5.705], [-17.119, 1.341, 5.7], [-13.335, 1.354, 5.763], [-9.546, 1.332, 5.704], [-5.731, 1.358, 5.721], [0.015, 0.022, 5.683], [-15.195, -0.024, 5.733], [-11.46, -0.037, 5.75], [-7.65, -0.012, 5.726], [-3.814, 0.029, 5.683], [-11.503, 3.985, 7.656], [-3.774, 4.07, 7.593], [-19.03, 4.076, 7.597], [-15.189, 4.005, 7.654], [-7.657, 4.029, 7.661], [-17.109, 2.754, 7.542], [-5.713, 2.778, 7.576], [-1.871, 2.715, 7.595], [-9.605, 2.64, 7.642], [-13.339, 2.529, 7.82], [-3.598, 0.214, 9.279], [-0.087, 0.213, 9.308], [-11.502, 5.426, 9.467], [-7.76, 0.21, 9.358], [-17.099, 1.323, 9.378], [-5.644, 1.33, 9.409], [-15.152, 5.368, 9.513], [-9.664, 1.377, 9.53], [-1.846, 1.614, 9.591], [-13.367, 1.31, 9.815], [-17.396, 2.24, 11.388], [-5.06, 2.173, 11.414], [-18.971, 4.915, 11.651], [-15.219, 3.92, 11.656], [-11.709, 3.82, 11.681], [-3.344, 4.952, 11.7], [-7.797, 5.06, 11.82], [-7.87, 2.387, 11.825], [-13.469, 3.785, 13.29], [-1.6, 5.006, 13.311], [-8.797, 1.028, 13.472], [-18.33, 0.969, 13.459], [-4.049, 3.628, 13.486], [-8.753, 3.727, 13.509], [-15.862, 2.406, 13.488], [-3.992, 0.962, 13.514], [-11.153, 2.38, 13.513], [-11.148, 5.152, 13.554], [-18.302, 3.663, 13.548], [-15.901, 5.161, 13.563], [-6.318, 5.068, 13.652], [-6.37, 2.369, 13.654], [-13.532, 1.092, 13.634], [-1.646, 2.311, 13.668], [-12.728, 5.077, 15.664], [-15.087, 3.741, 15.67], [-17.488, 5.05, 15.668], [-0.816, 3.705, 15.678], [-0.806, 0.971, 15.68], [-12.71, 2.423, 15.676], [-10.343, 3.74, 15.684], [-7.97, 5.076, 15.714], [-3.188, 5.026, 15.709], [-7.982, 2.374, 15.724], [-17.471, 2.347, 15.725], [-3.206, 2.339, 15.74], [-15.097, 1.053, 15.737], [-5.57, 3.706, 15.777], [-5.566, 1.01, 15.779], [-10.338, 1.05, 15.817], [-1.603, 2.354, 17.945], [-1.611, 5.048, 17.985], [-18.282, 1.012, 17.979], [-15.895, 2.386, 17.986], [-18.28, 3.711, 17.954], [-15.905, 5.069, 17.942], [-13.509, 1.041, 17.949], [-11.149, 2.393, 17.986], [-13.524, 3.736, 17.981], [-11.148, 5.073, 17.973], [-8.753, 1.029, 18.013], [-6.386, 2.364, 18.0], [-8.768, 3.724, 17.971], [-6.383, 5.06, 17.996], [-3.984, 1.004, 17.997], [-3.985, 3.703, 18.0], [-3.181, 2.354, 20.249], [-3.187, 5.048, 20.238], [-0.811, 1.013, 20.224], [-17.479, 2.366, 20.221], [-0.807, 3.699, 20.221], [-17.474, 5.056, 20.218], [-15.095, 1.024, 20.22], [-12.728, 2.38, 20.229], [-15.098, 3.73, 20.22], [-12.72, 5.079, 20.227], [-10.345, 1.03, 20.231], [-7.956, 2.375, 20.252], [-10.336, 3.729, 20.233], [-7.953, 5.057, 20.237], [-5.571, 1.012, 20.248], [-5.568, 3.706, 20.227], [-1.601, 2.354, 22.497], [-1.611, 5.048, 22.468], [-18.277, 1.012, 22.46], [-15.891, 2.386, 22.458], [-18.277, 3.712, 22.484], [-15.901, 5.071, 22.498], [-13.509, 1.041, 22.498], [-11.145, 2.393, 22.47], [-13.523, 3.738, 22.469], [-11.147, 5.075, 22.493], [-8.752, 1.019, 22.467], [-6.362, 2.363, 22.501], [-8.77, 3.721, 22.496], [-6.376, 5.042, 22.483], [-3.985, 0.996, 22.497], [-3.998, 3.704, 22.488]]}, "structure_relaxed_in_r2scan": {"lattice_angstrom": [[0.0, 5.388, 0.0], [-19.049, 0.0, 0.0], [7.564, -0.011, 40.564]], "species": ["Re", "Re", "Re", "Re", "Re", "Re", "Re", "Re", "Re", "Re", "Re", "Re", "Re", "Re", "Re", "Re", "Re", "Re", "Re", "Re", "Re", "Re", "Re", "Re", "Re", "Re", "Re", "Re", "Re", "Re", "Re", "Re", "S", "S", "S", "S", "S", "S", "Zn", "Zn", "S", "S", "S", "Zn", "Zn", "S", "S", "Zn", "Zn", "Zn", "Zn", "Zn", "Zn", "Zn", "Zn", "S", "S", "S", "S", "S", "S", "S", "S", "S", "S", "Zn", "Zn", "Zn", "Zn", "Zn", "S", "S", "S", "S", "S", "Zn", "Zn", "Zn", "Zn", "Zn", "S", "S", "S", "S", "S", "Zn", "Zn", "Zn", "Zn", "Zn", "S", "S", "S", "S", "S", "Zn", "Zn", "Zn", "Zn", "Zn", "S", "S", "S", "S", "S", "Zn", "Zn", "Zn", "Zn", "Zn", "S", "S", "S", "S", "S", "Zn", "Zn", "Zn", "Zn", "Zn", "S", "S", "S", "S", "S", "Zn", "Zn", "Zn", "Zn", "Zn", "S", "S", "S", "S", "S", "Zn", "Zn", "Zn", "Zn", "Zn", "Zn", "Zn", "Zn", "Zn", "S", "S", "Zn", "S", "S", "S", "Zn", "Zn", "S", "S", "S", "S", "S", "S", "Re", "Re", "Re", "Re", "Re", "Re", "Re", "Re", "Re", "Re", "Re", "Re", "Re", "Re", "Re", "Re", "Re", "Re", "Re", "Re", "Re", "Re", "Re", "Re", "Re", "Re", "Re", "Re", "Re", "Re", "Re", "Re", "Re", "Re", "Re", "Re", "Re", "Re", "Re", "Re", "Re", "Re", "Re", "Re", "Re", "Re", "Re", "Re", "Re", "Re", "Re", "Re", "Re", "Re", "Re", "Re", "Re", "Re", "Re", "Re", "Re", "Re", "Re", "Re", "Re", "Re", "Re", "Re", "Re", "Re", "Re", "Re", "Re", "Re", "Re", "Re", "Re", "Re", "Re", "Re"], "cartesian_positions_angstrom": [[-17.907, 1.04, -15.835], [-15.513, 2.382, -15.856], [-13.119, 0.991, -15.826], [-10.747, 2.35, -15.823], [-3.604, 1.046, -15.819], [-5.983, 2.367, -15.817], [-8.367, 0.999, -15.739], [-8.358, 3.719, -15.731], [-1.238, 2.409, -15.739], [-15.502, 5.056, -15.706], [-5.982, 5.064, -15.734], [-17.904, 3.739, -15.692], [-10.737, 5.041, -15.715], [-3.595, 3.744, -15.728], [-1.235, 5.067, -15.7], [-13.12, 3.704, -15.665], [-9.174, 2.349, -13.71], [-2.043, 1.06, -13.683], [-13.969, 2.301, -13.68], [-11.564, 1.006, -13.648], [-4.399, 5.148, -13.612], [-18.73, 5.143, -13.581], [-16.331, 3.643, -13.594], [-6.789, 3.675, -13.612], [-16.356, 1.021, -13.637], [-6.793, 0.994, -13.557], [-4.377, 2.403, -13.631], [-18.749, 2.405, -13.564], [-13.946, 5.09, -13.465], [-11.514, 3.596, -13.478], [-9.101, 5.072, -13.442], [-2.0, 3.743, -13.36], [-13.184, 3.453, -11.846], [-15.669, 5.071, -11.808], [-10.786, 5.141, -11.821], [-7.46, 4.948, -11.723], [-3.758, 3.89, -11.675], [-0.302, 3.883, -11.649], [-5.838, 2.238, -11.448], [-17.187, 2.2, -11.446], [-1.935, 1.344, -9.767], [-9.471, 1.612, -9.563], [-13.318, 1.355, -9.527], [-3.727, 5.377, -9.517], [-0.15, 5.385, -9.472], [-5.664, 1.328, -9.405], [-17.238, 1.31, -9.383], [-15.198, 5.541, -9.338], [-11.323, 0.298, -9.316], [-7.722, 0.217, -9.329], [-1.926, 2.546, -7.773], [-13.304, 2.676, -7.673], [-9.514, 2.735, -7.592], [-5.695, 2.754, -7.56], [-17.186, 2.733, -7.538], [-3.766, 4.012, -7.649], [-11.416, 4.078, -7.636], [-0.067, 3.995, -7.636], [-15.255, 4.007, -7.624], [-7.598, 4.081, -7.606], [-13.336, 1.366, -5.712], [-9.526, 1.359, -5.703], [-5.695, 1.347, -5.704], [-1.909, 1.352, -5.744], [-17.16, 1.32, -5.696], [-11.44, 0.006, -5.715], [-7.621, 0.028, -5.692], [-3.787, -0.016, -5.73], [-0.033, -0.018, -5.727], [-15.221, -0.0, -5.72], [-11.43, 4.041, -3.81], [-7.62, 4.041, -3.81], [-3.81, 4.041, -3.81], [0.0, 4.041, -3.81], [-15.24, 4.041, -3.81], [-9.525, 2.694, -3.81], [-5.715, 2.694, -3.81], [-1.905, 2.694, -3.81], [-17.144, 2.694, -3.81], [-13.335, 2.694, -3.81], [-9.525, 1.347, -1.905], [-5.715, 1.347, -1.905], [-1.905, 1.347, -1.905], [-17.144, 1.347, -1.905], [-13.335, 1.347, -1.905], [-7.62, 0.0, -1.905], [-3.81, 0.0, -1.905], [0.0, 0.0, -1.905], [-15.24, 0.0, -1.905], [-11.43, 0.0, -1.905], [-7.62, 4.041, 0.0], [-3.81, 4.041, 0.0], [0.0, 4.041, 0.0], [-15.24, 4.041, 0.0], [-11.43, 4.041, 0.0], [-5.715, 2.694, 0.0], [-1.905, 2.694, 0.0], [-17.144, 2.694, 0.0], [-13.335, 2.694, 0.0], [-9.525, 2.694, 0.0], [-5.715, 1.347, 1.905], [-1.905, 1.347, 1.905], [-17.144, 1.347, 1.905], [-13.335, 1.347, 1.905], [-9.525, 1.347, 1.905], [-3.81, 0.0, 1.905], [0.0, 0.0, 1.905], [-15.24, 0.0, 1.905], [-11.43, 0.0, 1.905], [-7.62, 0.0, 1.905], [-3.81, 4.041, 3.81], [0.0, 4.041, 3.81], [-15.24, 4.041, 3.81], [-11.43, 4.041, 3.81], [-7.62, 4.041, 3.81], [-1.905, 2.694, 3.81], [-17.144, 2.694, 3.81], [-13.335, 2.694, 3.81], [-9.525, 2.694, 3.81], [-5.715, 2.694, 3.81], [-1.899, 1.357, 5.699], [-17.125, 1.345, 5.701], [-13.335, 1.349, 5.741], [-9.539, 1.335, 5.699], [-5.727, 1.365, 5.725], [0.013, 0.024, 5.686], [-15.204, -0.016, 5.727], [-11.453, -0.026, 5.734], [-7.641, -0.006, 5.727], [-3.816, 0.032, 5.686], [-11.494, 3.973, 7.616], [-3.773, 4.079, 7.601], [-19.033, 4.082, 7.602], [-15.202, 4.005, 7.637], [-7.64, 4.04, 7.665], [-17.123, 2.751, 7.554], [-5.7, 2.771, 7.597], [-1.872, 2.719, 7.583], [-9.578, 2.655, 7.634], [-13.353, 2.543, 7.779], [-3.594, 0.215, 9.302], [-0.094, 0.211, 9.332], [-11.517, 5.465, 9.364], [-7.75, 0.215, 9.371], [-17.102, 1.323, 9.393], [-5.638, 1.344, 9.447], [-15.157, 5.363, 9.503], [-9.668, 1.377, 9.509], [-1.847, 1.629, 9.578], [-13.372, 1.318, 9.756], [-17.348, 2.218, 11.433], [-4.977, 2.198, 11.45], [-18.963, 4.932, 11.685], [-15.221, 3.875, 11.663], [-11.74, 3.803, 11.692], [-3.343, 4.965, 11.736], [-7.842, 5.054, 11.854], [-7.918, 2.377, 11.885], [-13.475, 3.74, 13.348], [-1.585, 5.016, 13.361], [-8.813, 1.013, 13.529], [-18.311, 0.964, 13.533], [-4.03, 3.62, 13.544], [-8.761, 3.722, 13.575], [-15.867, 2.382, 13.588], [-3.987, 0.973, 13.577], [-11.151, 2.362, 13.537], [-11.152, 5.127, 13.563], [-18.283, 3.662, 13.582], [-15.884, 5.142, 13.588], [-6.325, 5.058, 13.654], [-6.353, 2.359, 13.66], [-13.522, 1.05, 13.66], [-1.623, 2.322, 13.689], [-12.728, 5.055, 15.697], [-15.077, 3.722, 15.693], [-17.47, 5.045, 15.704], [-0.8, 3.705, 15.703], [-0.807, 0.975, 15.705], [-12.709, 2.396, 15.684], [-10.337, 3.728, 15.7], [-7.931, 5.059, 15.741], [-3.183, 5.027, 15.719], [-7.949, 2.358, 15.739], [-17.475, 2.345, 15.766], [-3.181, 2.336, 15.783], [-15.089, 1.029, 15.797], [-5.558, 3.703, 15.799], [-5.556, 1.001, 15.788], [-10.35, 1.032, 15.879], [-1.591, 2.351, 18.001], [-1.617, 5.044, 18.05], [-18.281, 1.008, 18.038], [-15.896, 2.373, 18.034], [-18.276, 3.706, 18.024], [-15.901, 5.057, 18.018], [-13.504, 1.029, 18.002], [-11.147, 2.382, 18.028], [-13.528, 3.719, 18.05], [-11.144, 5.058, 18.034], [-8.76, 1.019, 18.049], [-6.389, 2.352, 18.042], [-8.77, 3.707, 18.026], [-6.378, 5.048, 18.054], [-3.979, 1.007, 18.047], [-3.98, 3.699, 18.061], [-3.186, 2.353, 20.297], [-3.189, 5.043, 20.265], [-0.806, 1.004, 20.278], [-17.48, 2.351, 20.269], [-0.799, 3.706, 20.253], [-17.477, 5.05, 20.262], [-15.095, 1.014, 20.255], [-12.712, 2.375, 20.296], [-15.098, 3.717, 20.268], [-12.711, 5.058, 20.261], [-10.344, 1.024, 20.268], [-7.952, 2.367, 20.309], [-10.331, 3.719, 20.277], [-7.955, 5.057, 20.259], [-5.567, 1.01, 20.302], [-5.563, 3.703, 20.253], [-1.594, 2.356, 22.545], [-1.613, 5.042, 22.502], [-18.278, 1.009, 22.498], [-15.894, 2.369, 22.497], [-18.278, 3.71, 22.506], [-15.901, 5.06, 22.517], [-13.507, 1.024, 22.53], [-11.143, 2.373, 22.512], [-13.532, 3.724, 22.494], [-11.154, 5.058, 22.521], [-8.758, 1.0, 22.494], [-6.372, 2.363, 22.545], [-8.783, 3.716, 22.52], [-6.392, 5.036, 22.513], [-3.982, 0.998, 22.534], [-3.997, 3.706, 22.518]]}}, {"contact_face": "(10-10)", "contact_strains_percent": [4.5, -0.2], "area_angstrom2": 102.6, "formula": "Re96S78Zn71", "electron_barrier_eV": 1.3, "hole_barrier_eV": 2.06, "interface_energy_J_per_m2": 1.72, "rough_electron_barriers_at_the_semiconductors_upper_and_lower_faces_from_the_field_in_its_middle_eV": [1.18, 1.41], "k_mesh": [4, 2, 1], "largest_force_eV_per_angstrom": 0.119, "relaxation_settled": true, "thickest_mixed_layer_angstrom": 0.0, "contact_atoms": 96, "contact_atoms_over_3.6_angstrom_from_the_semiconductors": 64, "structure_from_the_learned_potential": {"lattice_angstrom": [[-7.62, 5.388, 0.0], [-3.81, -10.776, 0.0], [1.783, 1.45, 43.006]], "species": ["Re", "Re", "Re", "Re", "Re", "Re", "Re", "Re", "Re", "Re", "Re", "Re", "Re", "Re", "Re", "Re", "Re", "Re", "Re", "Re", "Re", "Re", "Re", "Re", "Re", "Re", "Re", "Re", "Re", "Re", "Re", "Re", "S", "S", "S", "S", "S", "S", "Zn", "Zn", "S", "S", "Zn", "Zn", "Zn", "S", "S", "S", "Zn", "Zn", "S", "Zn", "S", "S", "S", "S", "Zn", "S", "Zn", "Zn", "Zn", "Zn", "Zn", "Zn", "Zn", "Zn", "S", "S", "S", "S", "S", "S", "S", "S", "S", "S", "Zn", "Zn", "Zn", "Zn", "Zn", "S", "S", "S", "S", "S", "Zn", "Zn", "Zn", "Zn", "Zn", "S", "S", "S", "S", "S", "Zn", "Zn", "Zn", "Zn", "Zn", "S", "S", "S", "S", "S", "Zn", "Zn", "Zn", "Zn", "Zn", "S", "S", "S", "S", "S", "Zn", "Zn", "Zn", "Zn", "Zn", "S", "S", "S", "S", "S", "Zn", "Zn", "Zn", "Zn", "Zn", "S", "S", "S", "S", "S", "Zn", "Zn", "Zn", "Zn", "Zn", "S", "S", "S", "S", "S", "Zn", "Zn", "Zn", "Zn", "Zn", "Zn", "Zn", "Zn", "Zn", "S", "S", "S", "Zn", "S", "S", "S", "S", "Zn", "Zn", "S", "Zn", "S", "Zn", "S", "Zn", "S", "Zn", "Zn", "Zn", "S", "Zn", "S", "S", "S", "S", "Re", "Re", "Re", "Re", "Re", "Re", "Re", "Re", "Re", "Re", "Re", "Re", "Re", "Re", "Re", "Re", "Re", "Re", "Re", "Re", "Re", "Re", "Re", "Re", "Re", "Re", "Re", "Re", "Re", "Re", "Re", "Re", "Re", "Re", "Re", "Re", "Re", "Re", "Re", "Re", "Re", "Re", "Re", "Re", "Re", "Re", "Re", "Re", "Re", "Re", "Re", "Re", "Re", "Re", "Re", "Re", "Re", "Re", "Re", "Re", "Re", "Re", "Re", "Re"], "cartesian_positions_angstrom": [[-8.345, -4.054, -18.409], [-5.028, -8.152, -18.367], [-7.404, -1.438, -18.369], [-5.481, 3.984, -18.363], [-4.055, -5.44, -18.351], [-6.425, 1.251, -18.338], [-2.164, -0.043, -18.334], [-3.104, -2.776, -18.323], [-10.021, -2.071, -17.64], [-6.704, -6.102, -17.621], [-8.121, 3.294, -17.606], [-10.958, -4.767, -17.609], [-4.774, -0.752, -17.568], [-9.004, 0.56, -17.551], [-5.733, -3.435, -17.54], [-3.856, 1.976, -17.502], [-8.75, -5.41, -16.109], [-4.608, -6.772, -16.079], [-3.535, -4.096, -16.04], [-1.722, 1.332, -16.032], [-2.627, -1.396, -16.023], [-7.944, -2.799, -16.035], [-5.989, 2.607, -15.991], [-6.836, -0.162, -15.987], [-7.594, 4.695, -15.406], [-8.522, 1.904, -15.369], [-10.609, -3.366, -15.359], [-6.122, -4.751, -15.243], [-9.626, -0.812, -15.239], [-7.255, -7.462, -15.181], [-5.202, -2.187, -15.16], [-4.24, 0.663, -15.108], [-9.448, -6.575, -14.156], [-6.595, 1.261, -14.067], [-4.479, -9.813, -13.875], [-3.525, -1.202, -13.821], [-2.405, -4.3, -13.738], [-9.117, -2.692, -13.739], [-4.302, -5.997, -13.605], [-7.073, -1.389, -13.524], [-5.772, -3.498, -13.22], [-3.642, 1.972, -13.167], [-7.188, -5.604, -13.122], [-8.78, 1.653, -11.59], [-5.481, 2.775, -11.61], [-7.614, 3.633, -11.601], [-7.886, -0.656, -11.518], [-4.032, -6.764, -11.481], [-5.886, -8.181, -11.431], [-9.525, -2.304, -11.301], [-7.558, -6.503, -11.131], [-7.584, 5.104, -9.788], [-5.708, -3.786, -9.614], [-9.604, -3.974, -9.676], [-1.837, 1.222, -9.594], [-5.638, 1.396, -9.577], [-4.019, -5.3, -9.544], [-1.989, -4.114, -9.45], [-7.543, -5.072, -9.337], [-7.551, 0.069, -9.33], [-3.796, 0.245, -9.058], [-9.585, -2.696, -7.686], [-5.702, -8.084, -7.665], [-5.712, -2.732, -7.618], [-1.867, -2.69, -7.63], [-5.682, 2.745, -7.636], [-7.598, 4.055, -7.677], [-3.848, -6.719, -7.668], [-7.594, -6.689, -7.616], [-7.629, -1.382, -7.575], [-3.792, -1.371, -7.523], [-5.706, -4.044, -5.695], [-5.718, 1.363, -5.74], [-1.91, -4.039, -5.72], [-5.707, -9.418, -5.743], [-9.529, -4.028, -5.752], [-3.806, 0.035, -5.654], [-7.615, -5.38, -5.691], [0.01, -0.006, -5.733], [-3.816, -5.404, -5.726], [-7.628, 0.005, -5.698], [-3.81, -1.347, -3.81], [-7.62, -6.735, -3.81], [-7.62, 4.041, -3.81], [-3.81, -6.735, -3.81], [-7.62, -1.347, -3.81], [-5.715, -8.082, -3.81], [-5.715, -2.694, -3.81], [-9.525, -2.694, -3.81], [-1.905, -2.694, -3.81], [-5.715, 2.694, -3.81], [-5.715, -9.429, -1.905], [-5.715, -4.041, -1.905], [-9.525, -4.041, -1.905], [-1.905, -4.041, -1.905], [-5.715, 1.347, -1.905], [-3.81, -5.388, -1.905], [-3.81, 0.0, -1.905], [-7.62, 0.0, -1.905], [-3.81, -10.776, -1.905], [-7.62, -5.388, -1.905], [-3.81, -6.735, 0.0], [-3.81, -1.347, 0.0], [-7.62, -1.347, 0.0], [-7.62, 4.041, 0.0], [-7.62, -6.735, 0.0], [-1.905, -2.694, 0.0], [-5.715, -8.082, 0.0], [-5.715, 2.694, 0.0], [-9.525, -2.694, 0.0], [-5.715, -2.694, 0.0], [-1.905, -4.041, 1.905], [-5.715, -9.429, 1.905], [-5.715, 1.347, 1.905], [-9.525, -4.041, 1.905], [-5.715, -4.041, 1.905], [-3.81, -10.776, 1.905], [-3.81, -5.388, 1.905], [-7.62, -5.388, 1.905], [-7.62, 0.0, 1.905], [-3.81, 0.0, 1.905], [-7.62, 4.041, 3.81], [-3.81, -6.735, 3.81], [-7.62, -6.735, 3.81], [-7.62, -1.347, 3.81], [-3.81, -1.347, 3.81], [-9.525, -2.694, 3.81], [-1.905, -2.694, 3.81], [-5.715, -2.694, 3.81], [-5.715, 2.694, 3.81], [-5.715, -8.082, 3.81], [-9.532, -4.03, 5.734], [-1.909, -4.041, 5.731], [-5.715, -4.032, 5.72], [-5.709, 1.33, 5.706], [-5.716, -9.422, 5.75], [-7.623, 0.004, 5.695], [-0.002, 0.003, 5.696], [-3.796, -0.013, 5.723], [-7.624, -5.376, 5.687], [-3.819, -5.389, 5.701], [-7.641, -6.726, 7.58], [-7.626, -1.351, 7.601], [-7.6, 4.042, 7.608], [-3.841, -6.729, 7.624], [-3.779, -1.35, 7.663], [-5.704, -2.667, 7.606], [-9.544, -2.669, 7.628], [-5.701, 2.668, 7.604], [-1.88, -2.7, 7.633], [-5.753, -8.091, 7.675], [-7.593, 5.476, 9.431], [-7.66, -5.379, 9.472], [-3.855, -5.332, 9.468], [-7.606, -0.034, 9.498], [-5.692, 1.258, 9.492], [-5.759, -4.012, 9.513], [-1.874, -4.075, 9.56], [-3.778, -0.074, 9.624], [-9.536, -3.94, 9.596], [-1.912, 1.352, 9.648], [-7.509, 4.104, 11.276], [-7.65, -6.667, 11.321], [-5.62, 2.707, 11.277], [-1.708, -2.663, 11.375], [-3.907, -6.538, 11.444], [-5.808, -7.897, 11.426], [-7.647, -1.379, 11.449], [-9.667, -2.545, 11.465], [-3.765, -1.58, 11.503], [-5.789, -2.805, 11.479], [-5.277, 1.238, 13.192], [-3.837, -5.2, 13.372], [-7.572, 5.021, 13.383], [-7.528, -0.675, 13.586], [-6.046, -4.139, 13.598], [-3.586, -0.743, 13.637], [-8.475, 2.294, 13.728], [-9.039, -6.215, 13.828], [-10.12, -3.01, 13.828], [-6.144, -8.592, 13.974], [-4.676, 2.611, 15.093], [-7.484, -5.269, 15.233], [-4.22, -9.338, 15.236], [-5.602, 0.068, 15.237], [-2.318, -4.005, 15.273], [-1.459, -1.359, 15.284], [-6.62, -2.636, 15.334], [-3.201, -6.727, 15.354], [-4.866, -4.654, 15.96], [-2.944, 0.73, 15.962], [-7.295, 2.044, 15.99], [-10.098, -6.058, 15.99], [-5.85, -7.291, 16.003], [-3.996, -1.956, 16.019], [-9.137, -3.339, 16.029], [-8.257, -0.615, 16.075], [-5.15, 1.4, 17.483], [-0.814, 0.026, 17.508], [-7.976, -6.681, 17.527], [-1.816, -2.654, 17.554], [-3.734, -8.02, 17.561], [-7.044, -3.972, 17.566], [-6.079, -1.288, 17.594], [-2.76, -5.335, 17.603], [-6.327, -8.708, 18.297], [-6.811, 3.398, 18.303], [-3.472, -0.619, 18.313], [-9.664, -4.684, 18.308], [-4.428, -3.328, 18.329], [-7.748, 0.738, 18.328], [-5.355, -5.982, 18.333], [-8.714, -1.981, 18.343], [-5.604, 0.068, 19.921], [-1.335, -1.294, 19.918], [-6.569, -2.653, 19.94], [-2.284, -3.984, 19.94], [-7.522, -5.367, 19.919], [-3.233, -6.7, 19.946], [-4.647, 2.734, 19.903], [-4.191, -9.399, 19.918], [-8.23, -0.622, 20.701], [-3.946, -1.96, 20.704], [-9.186, -3.348, 20.695], [-4.904, -4.672, 20.706], [-10.14, -6.032, 20.694], [-5.851, -7.377, 20.703], [-7.278, 2.081, 20.698], [-2.99, 0.724, 20.705], [-6.079, -1.292, 22.265], [-1.805, -2.632, 22.276], [-7.042, -4.011, 22.271], [-2.763, -5.336, 22.277], [-8.001, -6.708, 22.277], [-3.708, -8.051, 22.276], [-5.138, 1.393, 22.276], [-0.842, 0.045, 22.282], [-8.72, -1.974, 23.016], [-4.406, -3.316, 23.049], [-9.665, -4.684, 23.038], [-5.381, -6.037, 23.056], [-6.804, 3.402, 23.058], [-6.326, -8.718, 23.075], [-7.768, 0.724, 23.033], [-3.449, -0.619, 23.071]]}, "structure_relaxed_in_r2scan": {"lattice_angstrom": [[-7.62, 5.388, 0.0], [-3.81, -10.776, 0.0], [1.776, 1.444, 42.977]], "species": ["Re", "Re", "Re", "Re", "Re", "Re", "Re", "Re", "Re", "Re", "Re", "Re", "Re", "Re", "Re", "Re", "Re", "Re", "Re", "Re", "Re", "Re", "Re", "Re", "Re", "Re", "Re", "Re", "Re", "Re", "Re", "Re", "S", "S", "S", "S", "S", "S", "Zn", "Zn", "S", "S", "Zn", "Zn", "Zn", "S", "S", "S", "Zn", "Zn", "S", "Zn", "S", "S", "S", "S", "Zn", "S", "Zn", "Zn", "Zn", "Zn", "Zn", "Zn", "Zn", "Zn", "S", "S", "S", "S", "S", "S", "S", "S", "S", "S", "Zn", "Zn", "Zn", "Zn", "Zn", "S", "S", "S", "S", "S", "Zn", "Zn", "Zn", "Zn", "Zn", "S", "S", "S", "S", "S", "Zn", "Zn", "Zn", "Zn", "Zn", "S", "S", "S", "S", "S", "Zn", "Zn", "Zn", "Zn", "Zn", "S", "S", "S", "S", "S", "Zn", "Zn", "Zn", "Zn", "Zn", "S", "S", "S", "S", "S", "Zn", "Zn", "Zn", "Zn", "Zn", "S", "S", "S", "S", "S", "Zn", "Zn", "Zn", "Zn", "Zn", "S", "S", "S", "S", "S", "Zn", "Zn", "Zn", "Zn", "Zn", "Zn", "Zn", "Zn", "Zn", "S", "S", "S", "Zn", "S", "S", "S", "S", "Zn", "Zn", "S", "Zn", "S", "Zn", "S", "Zn", "S", "Zn", "Zn", "Zn", "S", "Zn", "S", "S", "S", "S", "Re", "Re", "Re", "Re", "Re", "Re", "Re", "Re", "Re", "Re", "Re", "Re", "Re", "Re", "Re", "Re", "Re", "Re", "Re", "Re", "Re", "Re", "Re", "Re", "Re", "Re", "Re", "Re", "Re", "Re", "Re", "Re", "Re", "Re", "Re", "Re", "Re", "Re", "Re", "Re", "Re", "Re", "Re", "Re", "Re", "Re", "Re", "Re", "Re", "Re", "Re", "Re", "Re", "Re", "Re", "Re", "Re", "Re", "Re", "Re", "Re", "Re", "Re", "Re"], "cartesian_positions_angstrom": [[-8.348, -4.088, -18.387], [-5.007, -8.17, -18.368], [-7.367, -1.447, -18.355], [-5.498, 3.957, -18.363], [-4.029, -5.468, -18.348], [-6.436, 1.247, -18.337], [-2.144, -0.082, -18.351], [-3.086, -2.786, -18.347], [-9.974, -2.092, -17.655], [-6.684, -6.154, -17.645], [-8.103, 3.273, -17.675], [-10.937, -4.8, -17.618], [-4.731, -0.754, -17.595], [-9.04, 0.562, -17.553], [-5.729, -3.463, -17.557], [-3.857, 1.946, -17.547], [-8.769, -5.472, -16.119], [-4.555, -6.786, -16.09], [-3.531, -4.099, -16.061], [-1.73, 1.301, -16.084], [-2.572, -1.433, -16.032], [-7.902, -2.807, -16.015], [-5.971, 2.639, -15.941], [-6.817, -0.144, -16.038], [-7.604, 4.69, -15.394], [-8.517, 1.882, -15.389], [-10.593, -3.384, -15.372], [-6.104, -4.822, -15.262], [-9.623, -0.818, -15.23], [-7.186, -7.485, -15.242], [-5.209, -2.156, -15.203], [-4.272, 0.611, -15.158], [-9.503, -6.564, -14.116], [-6.579, 1.256, -14.072], [-4.516, -9.8, -13.932], [-3.524, -1.217, -13.867], [-2.357, -4.292, -13.729], [-9.089, -2.719, -13.753], [-4.294, -5.931, -13.606], [-7.052, -1.342, -13.557], [-5.709, -3.579, -13.32], [-3.619, 1.965, -13.223], [-7.243, -5.7, -13.169], [-8.782, 1.611, -11.606], [-5.536, 2.809, -11.601], [-7.676, 3.644, -11.558], [-7.865, -0.698, -11.502], [-4.036, -6.762, -11.475], [-5.914, -8.161, -11.432], [-9.539, -2.318, -11.332], [-7.591, -6.521, -11.118], [-7.598, 5.126, -9.765], [-5.709, -3.804, -9.616], [-9.611, -3.976, -9.669], [-1.848, 1.236, -9.589], [-5.652, 1.388, -9.577], [-4.011, -5.312, -9.548], [-1.984, -4.13, -9.443], [-7.555, -5.073, -9.347], [-7.557, 0.052, -9.32], [-3.8, 0.237, -9.087], [-9.592, -2.702, -7.691], [-5.71, -8.082, -7.665], [-5.712, -2.744, -7.627], [-1.87, -2.693, -7.642], [-5.687, 2.745, -7.645], [-7.602, 4.053, -7.663], [-3.851, -6.722, -7.657], [-7.601, -6.689, -7.611], [-7.63, -1.394, -7.563], [-3.798, -1.375, -7.536], [-5.708, -4.045, -5.691], [-5.72, 1.365, -5.736], [-1.91, -4.036, -5.715], [-5.712, -9.419, -5.734], [-9.531, -4.027, -5.744], [-3.812, 0.029, -5.668], [-7.618, -5.378, -5.698], [0.006, -0.001, -5.736], [-3.814, -5.399, -5.732], [-7.63, 0.007, -5.704], [-3.81, -1.347, -3.81], [-7.62, -6.735, -3.81], [-7.62, 4.041, -3.81], [-3.81, -6.735, -3.81], [-7.62, -1.347, -3.81], [-5.715, -8.082, -3.81], [-5.715, -2.694, -3.81], [-9.525, -2.694, -3.81], [-1.905, -2.694, -3.81], [-5.715, 2.694, -3.81], [-5.715, -9.429, -1.905], [-5.715, -4.041, -1.905], [-9.525, -4.041, -1.905], [-1.905, -4.041, -1.905], [-5.715, 1.347, -1.905], [-3.81, -5.388, -1.905], [-3.81, 0.0, -1.905], [-7.62, 0.0, -1.905], [-3.81, -10.776, -1.905], [-7.62, -5.388, -1.905], [-3.81, -6.735, 0.0], [-3.81, -1.347, 0.0], [-7.62, -1.347, 0.0], [-7.62, 4.041, 0.0], [-7.62, -6.735, 0.0], [-1.905, -2.694, 0.0], [-5.715, -8.082, 0.0], [-5.715, 2.694, 0.0], [-9.525, -2.694, 0.0], [-5.715, -2.694, 0.0], [-1.905, -4.041, 1.905], [-5.715, -9.429, 1.905], [-5.715, 1.347, 1.905], [-9.525, -4.041, 1.905], [-5.715, -4.041, 1.905], [-3.81, -10.776, 1.905], [-3.81, -5.388, 1.905], [-7.62, -5.388, 1.905], [-7.62, 0.0, 1.905], [-3.81, 0.0, 1.905], [-7.62, 4.041, 3.81], [-3.81, -6.735, 3.81], [-7.62, -6.735, 3.81], [-7.62, -1.347, 3.81], [-3.81, -1.347, 3.81], [-9.525, -2.694, 3.81], [-1.905, -2.694, 3.81], [-5.715, -2.694, 3.81], [-5.715, 2.694, 3.81], [-5.715, -8.082, 3.81], [-9.531, -4.022, 5.733], [-1.909, -4.038, 5.723], [-5.716, -4.029, 5.717], [-5.709, 1.336, 5.705], [-5.714, -9.415, 5.744], [-7.623, 0.009, 5.703], [-0.001, 0.01, 5.701], [-3.795, -0.004, 5.723], [-7.626, -5.372, 5.693], [-3.82, -5.387, 5.71], [-7.641, -6.725, 7.576], [-7.624, -1.34, 7.604], [-7.601, 4.047, 7.6], [-3.841, -6.726, 7.622], [-3.781, -1.349, 7.642], [-5.708, -2.661, 7.607], [-9.539, -2.661, 7.637], [-5.704, 2.674, 7.61], [-1.881, -2.697, 7.633], [-5.752, -8.086, 7.683], [-7.585, 5.49, 9.427], [-7.653, -5.37, 9.471], [-3.864, -5.333, 9.479], [-7.612, -0.027, 9.516], [-5.693, 1.262, 9.487], [-5.758, -4.001, 9.506], [-1.886, -4.075, 9.543], [-3.775, -0.062, 9.6], [-9.527, -3.933, 9.596], [-1.911, 1.35, 9.632], [-7.509, 4.092, 11.249], [-7.636, -6.673, 11.303], [-5.605, 2.714, 11.277], [-1.743, -2.654, 11.359], [-3.916, -6.567, 11.438], [-5.81, -7.938, 11.47], [-7.652, -1.335, 11.468], [-9.647, -2.544, 11.492], [-3.774, -1.537, 11.467], [-5.801, -2.791, 11.489], [-5.364, 1.197, 13.252], [-3.916, -5.221, 13.356], [-7.634, 5.006, 13.359], [-7.516, -0.495, 13.589], [-6.092, -4.105, 13.51], [-3.591, -0.73, 13.624], [-8.567, 2.265, 13.659], [-9.067, -6.235, 13.87], [-10.111, -3.059, 13.831], [-6.157, -8.651, 13.923], [-4.621, 2.618, 15.131], [-7.465, -5.34, 15.252], [-4.216, -9.396, 15.236], [-5.556, -0.005, 15.298], [-2.309, -4.122, 15.259], [-1.493, -1.417, 15.273], [-6.63, -2.666, 15.312], [-3.192, -6.744, 15.33], [-4.832, -4.697, 16.012], [-2.904, 0.699, 15.987], [-7.295, 2.032, 15.991], [-10.105, -6.086, 16.012], [-5.806, -7.347, 15.993], [-3.958, -1.98, 16.026], [-9.147, -3.396, 16.036], [-8.217, -0.685, 16.076], [-5.157, 1.373, 17.496], [-0.819, -0.011, 17.528], [-7.997, -6.725, 17.541], [-1.777, -2.697, 17.577], [-3.748, -8.082, 17.576], [-7.03, -4.011, 17.572], [-6.107, -1.324, 17.629], [-2.79, -5.382, 17.637], [-6.324, -8.746, 18.296], [-6.794, 3.359, 18.307], [-3.456, -0.666, 18.31], [-9.64, -4.73, 18.319], [-4.42, -3.352, 18.337], [-7.746, 0.686, 18.322], [-5.364, -6.027, 18.338], [-8.73, -2.022, 18.327], [-5.576, 0.021, 19.917], [-1.332, -1.331, 19.92], [-6.566, -2.69, 19.929], [-2.264, -4.024, 19.934], [-7.512, -5.393, 19.914], [-3.219, -6.738, 19.941], [-4.62, 2.702, 19.909], [-4.174, -9.428, 19.912], [-8.238, -0.652, 20.68], [-3.949, -1.995, 20.684], [-9.188, -3.381, 20.666], [-4.895, -4.703, 20.676], [-10.147, -6.066, 20.668], [-5.847, -7.405, 20.671], [-7.274, 2.036, 20.663], [-2.993, 0.69, 20.675], [-6.06, -1.332, 22.259], [-1.784, -2.678, 22.26], [-7.024, -4.04, 22.265], [-2.758, -5.372, 22.265], [-7.985, -6.742, 22.261], [-3.712, -8.074, 22.273], [-5.12, 1.359, 22.27], [-0.822, 0.01, 22.268], [-8.703, -2.004, 22.995], [-4.408, -3.356, 23.041], [-9.649, -4.7, 22.988], [-5.379, -6.06, 23.03], [-6.796, 3.357, 23.005], [-6.332, -8.756, 23.029], [-7.741, 0.685, 23.01], [-3.443, -0.657, 23.037]]}}], "notes_on_the_results": {"notes": ["in cells 1, 2 and 3 the two interfaces together are rich in the semiconductor's anions, as the search could choose among a face's endings and add atoms; a real contact with fewer to draw on could have another barrier", "the chemical potentials given are in the middle of the range that the two crystals allow; the search could add or remove atoms at those, as if from a reservoir, and the interface energy includes what that gained; had the two crystals been their only source, with pure elements left over, the same cells would give about 2.3 J/m², or less if those elements reacted in turn", "the calculated gap is 0.2 to 0.4 eV narrower than the measured one"]}, "run_times": ["structure search with the learned potential PET-MAD, 8 runs (186 to 248 atoms): 514 to 1,404 s each on 16 vCPUs (AMD EPYC, Intel Xeon).", "r²SCAN relaxation in our DFT code (188 atoms): 1,018 s on 16 vCPUs (Intel Xeon).", "r²SCAN single point in our DFT code (188 atoms): 1,521 s on 16 vCPUs (Intel Xeon).", "r²SCAN relaxation in our DFT code, 2 runs (238 to 245 atoms): 556 to 934 s each on 60 vCPUs (AMD EPYC).", "r²SCAN single point in our DFT code, 2 runs (238 to 245 atoms): 244 to 288 s each on 60 vCPUs (AMD EPYC)."]}